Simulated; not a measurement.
{"formula": "Rb2PtBr2F4", "space_group": "I4/mmm", "property": "spin–orbit splittings at the band edges", "method": {"name": "r²SCAN with spin–orbit coupling", "program": "dft", "known_error": "In our tests on 11 semiconductors with no atom heavier than tellurium, r²SCAN's split-off energies were typically 5% under the measured ones (in Carrier and Wei, arXiv:cond-mat/0403409), while its gaps are usually too narrow, and its spin splittings have had only one test against measurement (Sakano et al., arXiv:1205.3005)."}, "notes": ["The bands, and so the gap, were made self-consistent with spin–orbit coupling, with no atom moved.", "The crystal has an inversion, which with time reversal keeps every level twofold, so no band's spins are split.", "Coordinates of k are in the reciprocal axes of the conventional cell.", "The remaining notes are on the crystal's structure and ground state.", "In our tests on compounds of Rh, Ir, Pd, Pt or Au with oxygen or a halogen, the gap in r²SCAN was typically 30 to 50% narrower than HSE06's, which may itself be too wide.", "With spin–orbit coupling a gap in r²SCAN is usually too narrow, so it needn't be nearer the real one than the gap without."], "caution": "Some of these results are doubtful; see the notes after them.", "values": {"r²SCAN_gap_without_the_coupling_eV": 1.74, "r²SCAN_gap_with_the_coupling_eV": 1.52, "valence_top_at": "zone-boundary point k = (0, 0, 1)", "conduction_bottom_at": "zone-boundary point k = (0, 0, 1)", "valence_spin_splitting_meV": 0, "valence_spin_splitting_coefficient_α_eV_Å": 0, "conduction_spin_splitting_meV": 0, "conduction_spin_splitting_coefficient_α_eV_Å": 0}, "structure": {"cell": {"a": 6.909, "c": 8.39}, "sites": [["Rb", "4d", 0, 0.5, 0.25], ["Pt", "2a", 0, 0, 0], ["Br", "4e", 0, 0, 0.2929], ["F", "8h", 0.2005, 0.2005, 0]], "relaxed_in": "r²SCAN", "starting_structure": "a calculated one from the Alexandria database"}, "ground_state": {"method": "r²SCAN", "program": "dft", "energy_above_hull_meV_per_atom": 47, "magnetic_order": "none"}, "notes_on_the_results": {"notes": ["Without the coupling, the valence edge at the zone-boundary point k = (0, 0, 1) has three levels within 447 meV. With it, the second pair of levels there lies 525 meV lower than the first, and the third 829 meV lower. The closest fit to one threefold level has a split-off energy of 597 meV, with the reverse of the coupling's sign in p orbitals. That doesn't count as a value, since levels so far apart may be unrelated, and fit by chance.", "Without the coupling, the conduction edge isn't a threefold level that lies clear of the other bands, so it gets no split-off energy."]}, "run_times": {"this_property": ["r²SCAN+SOC single point with band energies (9 atoms, 75 k-points, with a search for the band edges over many further k-points): 7 s on 16 vCPUs (Intel Xeon)."]}}